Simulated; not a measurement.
{"formula": "CsRbAuAs", "space_group": "P2_1/m", "property": "orbital make-up of the electronic states", "method": {"name": "r²SCAN+rVV10, with Löwdin's projections of the states", "program": "our DFT code", "known_error": "In our tests on 61 crystals, our DFT code and VASP agreed within 0.05 eV on a centre and 1 point on a share nine times in ten, but another choice of orbitals often changes a share by 10 to 60% of itself, and typically moves a centre by 0.1 eV, or by 0.3 for an early metal's d and 0.7 for a metal's p."}, "notes": ["Our DFT code projects the states on free atoms' orbitals, made orthogonal by Löwdin's method, and our own script averages over energy, so counts and shares are approximate.", "A shell's centre is the mean energy of the middle 80% of its filled states, over all its element's atoms, and its marks are the means around their 10% and 90% points. Its count includes its share of the bonds, so a formally empty shell has one too.", "The shares of the highest filled and the lowest empty state are means over any states that are degenerate with them. Those within 0.3 eV can differ, since a flatter band nearby can outweigh that state.", "The empty d shell of Cs isn't projected on, so the other atoms' shares take in part of that weight.", "These states are calculated without spin–orbit coupling, which would split Au 5d, Cs 5p and Rb 4p."], "caution": "Some of these results are doubtful; see the notes after them.", "structure": {"cell": {"a": 6.37, "b": 6.495, "c": 6.879, "beta": 108.59}, "sites": [["Cs", "2e", 0.4573, 0.25, 0.833], ["Rb", "2e", 0.8103, 0.25, 0.5076], ["Au", "2a", 0, 0, 0], ["As", "2e", 0.2205, 0.25, 0.2619]], "relaxed_in": "r²SCAN+rVV10", "starting_structure": "a calculated one from the Open Quantum Materials Database"}, "values": {"filled_shells": {"Cs 5p": {"electrons_per_atom": 6.0, "centre_eV": -9.89, "lower_mark_eV": -10.5, "upper_mark_eV": -9.5}, "Rb 4p": {"electrons_per_atom": 6.0, "centre_eV": -12.39, "lower_mark_eV": -12.5, "upper_mark_eV": -12.2}, "Au 5d": {"electrons_per_atom": 9.7, "centre_eV": -3.89, "lower_mark_eV": -4.8, "upper_mark_eV": -2.9}, "As 4s": {"electrons_per_atom": 1.8, "centre_eV": -10.03, "lower_mark_eV": -10.9, "upper_mark_eV": -6.1}, "As 4p": {"electrons_per_atom": 4.4, "centre_eV": -1.66, "lower_mark_eV": -4.7, "upper_mark_eV": -0.3}}, "shares_within_0.3_eV_of_the_valence_band_top_percent": {"As 4p": 72, "Au 5d": 13, "the rest": 15}, "shares_within_0.3_eV_of_the_conduction_band_bottom_percent": {"As 4p": 8, "As 4s": 2, "the rest": 90}, "shares_of_the_highest_filled_state_percent": {"As 4p": 75, "Au 5d": 13, "the rest": 11}, "shares_of_the_lowest_empty_state_percent": {"As 4p": 8, "As 4s": 3, "the rest": 88}}, "ground_state": {"method": "r²SCAN+rVV10", "program": "our DFT code", "energy_above_hull_meV_per_atom": 1, "magnetic_order": "none"}, "notes_on_the_results": {"notes": ["Energies are from the valence-band top, and states are counted down to −12 eV, or −17 for Cs 5p, Rb 4p, As 4s and As 4p. A shell may have gaps between its marks, so its centre is a mean and needn't be a level. Weight in a distant band can pull a mark far out, and the centre too.", "The highest energy at which Cs 5p holds most of the states is −9.22 eV, and the next band begins 4.05 eV above that. The highest energy at which Rb 4p holds most of the states is −12.22 eV, and the next band begins 1.25 eV above that.", "The rest of the states lies in shells that aren't named, such as most elements' outer s, or in no orbital, as between the atoms. At the conduction-band bottom it is so large that the named shells are a poor description. Most metals' empty p shells aren't projected on, so their neighbours' counts and shares take in part of that weight.", "The remaining notes are on the crystal's structure and ground state.", "At its size, the gap in r²SCAN+rVV10 is typically 20 to 40% too narrow, by our tests, and can be under half the real one."]}, "run_times": {"this_property": ["Our DFT code, r²SCAN+rVV10 single point with density of states (8 atoms, 4×4×4 k-mesh, 9×9×9 k-mesh for the density of states): 38 s on 16 vCPUs (Intel Xeon)."]}}